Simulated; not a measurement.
{"material": "perovskite SrTiO₃ with 1 Nb for Ti and 1 N for O in 4 formula units, in the lowest arrangement found, stress-free", "wanted": "its permittivity, soft modes and gap, as a capacitor's dielectric", "series": ["perovskite SrTiO₃ with n times 1 Nb for Ti and 1 N for O, in the lowest arrangement found, stress-free: the share changes", "perovskite SrTiO₃ with 1 M for Ti and 1 N for O in 4 formula units, in the lowest arrangement found, stress-free: M changes"], "method": "Plane-wave PAW DFT in VASP 6.6.1 (a patched build, r10), at 0 K and without spin, in a neutral periodic cell, Sr₄Ti₃NbO₁₁N. It has a cutoff of 600 eV, mostly the GW potentials, a correction for Pulay stress, and 16 k-points, moved a quarter of a step off Γ. The learned potential PET-MAD relaxed all 4 distinct arrangements of the added and missing atoms. It then searched for distortions from 37 shaken starts, and PBEsol relaxed its lowest 3 minima and went on from the lowest. Each functional relaxed the atoms and the lattice itself, and went on downhill wherever a vibration at Γ was unstable, alone or with a strain, whose stiffness was taken from the learned potential. So only distortions with this cell's period were tried. Force constants are by central differences: along all 57 directions in PBEsol, and along the soft and polar ones (12 in r²SCAN+rVV10 and 14 in the LDA) in the others, with PBEsol's between the rest. Optical permittivities and Born charges are by perturbation theory, which VASP doesn't have for meta-GGAs. So each permittivity that is labelled r²SCAN+rVV10 has that functional's structure and forces, but PBEsol's optical part and Born charges on that structure. For fields of 1 MV/cm, the atoms are relaxed at fixed strain under the field's forces on their zero-field Born charges, with the symmetry that the field leaves. Gaps are on a finer mesh through Γ. A hybrid's is for the r²SCAN+rVV10 structure, as PBEsol's gap there plus the hybrid's change from it on a coarse mesh. The dielectric-dependent hybrid is PBE0 with its share of exact exchange set to 1 over PBEsol's mean optical permittivity there.", "definitions": "Permittivities are relative and at fixed strain, for one domain with classical ions at 0 K, and have no part from moving walls, hopping defects or carriers. a, b and c are the conventional axes of the ideal perovskite structure, as this cell deforms them. Where it shears them, values along a, b and c are along the three perpendicular directions that lie nearest to them. A mean is a third of the trace. A numerical range is for every force constant being 0.1 eV/Å² stiffer or softer, and a permittivity is given as over a value where a direction that carries a dipole is too flat to resolve. The permittivity between two fields is the change in electric displacement over the change in field, each applied to the relaxed cell. An axis's soft mode is the lowest transverse vibration that gives at least a tenth of the ions' permittivity along it, or else the one that gives most. Where several give about a tenth, a slight change in the forces can change which that is. A negative frequency is an imaginary one. A polar distortion is one that allows a polarisation which the ions on their ideal sites wouldn't, and may be only a dopant's off-centring. Shifts are from the nearest ideal sites, less the anions' mean shift. Their polarisation has no part from the electrons, and includes that of the atoms that move around a dopant or vacancy, which isn't ferroelectricity. Space groups hold within 0.012 Å, and coordinations are Hoppe's effective ones. A cell's framework is the bonds of the cations on Ti's sites, up to 1.3 times each one's mean length. The cell counts as its phase while it keeps most of the ideal framework's bonds, gains few others, and keeps roughly its shape, so it may be tilted, distorted, or rebuilt around a dopant.", "known_errors": ["Against measurements, where the first method is judged by marks that were set beforehand. In these checks alone, a cell with any polar distortion counts as having a 1/ε of 0, since none of the measured crystals is ferroelectric.", "1/ε of titanates and KTaO₃ at room temperature, in r²SCAN+rVV10, PBEsol and the LDA: 5 values are off by a mean 46%, 61% and 32%, or with signs −43%, −61% and −12% (mark 20%). That misses. Scored again afterwards, with each polar cell's own permittivity: 5 values are off by a mean 36%, 42% and 32%, or with signs −33%, −41% and −12%.", "1/ε of rutile, titanates and BaZrO₃ under 50 K, in r²SCAN+rVV10, PBEsol and the LDA: 6 values are off by a mean 32%, 49% and 31%, or with signs −27%, −49% and −2.7% (mark 20%). That misses.", "1/ε between undoped oxides or their axes, in r²SCAN+rVV10, PBEsol and the LDA: 20 changes are off by 23%, 24% and 26% of their mean size (mark 50%); the sign is right in 20, 20 and 20 of 20 (mark 80%). That passes. Scored again afterwards, with each polar cell's own permittivity: 20 changes are off by 24%, 26% and 26% of their mean size; the sign is right in 20, 19 and 20 of 20.", "1/ε with doping or alloying, in rutile, perovskites and MgO, where Al in rutile has only a sign, in r²SCAN+rVV10, PBEsol and the LDA: 7 changes are off by 132%, 122% and 136% of their mean size (mark 50%); the sign is right in 8, 5 and 7 of 10 (mark 80%). That misses. Scored again afterwards, with each polar cell's own permittivity: 7 changes are off by 62%, 72% and 63% of their mean size; the sign is right in 8, 6 and 7 of 10.", "Whether a crystal, alloy or strained film is ferroelectric when cold, in r²SCAN+rVV10, PBEsol and the LDA: it's right in 17, 15 and 17 of 19 (mark 80%). That passes.", "SrTiO₃'s permittivity between ±1 MV/cm at room temperature, from a fit that is probably extrapolated, and which of two directions in rutile a field lowers more, in r²SCAN+rVV10, PBEsol and the LDA: 1 value is off by 39%, 54% and 17%, or with signs 39%, 54% and 17% (mark 30%); the sign is right in 1, 1 and 1 of 1 (mark 100%). That misses.", "Undoped oxides' soft modes at room temperature, in r²SCAN+rVV10, PBEsol and the LDA: 11 values are off by a mean 17%, 27% and 15%, or with signs −14%, −27% and −9% (mark 15%). That misses.", "Undoped oxides' lattice constants at room temperature, in r²SCAN+rVV10, PBEsol and the LDA: 12 values are off by a mean 0.2%, 0.3% and 1.2%, or with signs −0.2%, −0.3% and −1.2% (mark 0.5%). That passes.", "Undoped oxides' optical permittivity, which for the first method is PBEsol's on its structure, in r²SCAN+rVV10, PBEsol and the LDA: 7 values are off by a mean 15%, 16% and 15%, or with signs 15%, 16% and 15% (mark 10%). That misses.", "Undoped oxides' gaps, mostly optical ones, in HSE06, the dielectric-dependent hybrid, r²SCAN+rVV10, PBEsol and the LDA: 18 values are off by a mean 8%, 6%, 29%, 42% and 40%, or with signs −2.6%, 3.0%, −29%, −42% and −40% (mark 10%); 11 changes are off by 38%, 20%, 38%, 48% and 43% of their mean size (mark 50%); the sign is right in 10, 11, 10, 9 and 10 of 11 (mark 80%). That passes.", "Undoped SrTiO₃ is slightly ferroelectric here in r²SCAN+rVV10 and PBEsol, but not in the LDA, so a change that undoes this can raise its permittivity. The real crystal isn't polar even when cold, because of its ions' quantum motion, which is left out here.", "A ferroelectric cell's permittivity is that of one frozen domain. So a dopant or strain that makes it more polar can lower it here, and yet raise it at room temperature, by bringing the Curie point nearer. No such permittivity has a check against measurements.", "A finer k-mesh moved a soft mode's force constant by up to 0.1 eV/Å² in rutile, anatase and SrTiO₃, which is about 3% of a permittivity of 100, and 30% of one of 1,000. Equivalent axes can differ by as much. Four cases were repeated whole on finer meshes, which moved their gaps by under 1%.", "In the first 63 repeats in Quantum ESPRESSO, with other potentials, PBEsol's 1/ε differed by a median 3%. Soft crystals differed more: KTaO₃'s permittivity was about 330 here and 2,500 there, and BaO's 109 and 75.", "A doped cell is one arrangement, and not an average over them. So the arrangement, and the cell's shape, can decide the sign of a change, and of a trend with the share.", "The learned potential slightly favours polar forms. Of the first 135 cells that were searched again from another seed, two ended lower, by 1 and 4 meV per formula unit. "], "doubts": ["Some of these results are doubtful; see the notes after them."], "static_permittivity_along_a_b_c": {"r²SCAN+rVV10": [276, 276, 39.4], "PBEsol": [570, 560, 43.9], "LDA": [265, 265, 56.7]}, "mean_static_permittivity": {"r²SCAN+rVV10": 197, "PBEsol": 390, "LDA": 196}, "principal_static_permittivities": {"r²SCAN+rVV10": [39.4, 276, 276], "PBEsol": [43.8, 530, 600], "LDA": [56.7, 265, 265]}, "optical_permittivity_along_a_b_c": {"PBEsol on the r²SCAN+rVV10 structure": [6.21, 6.21, 6.3], "PBEsol": [6.22, 6.22, 6.39], "LDA": [6.32, 6.32, 6.74]}, "along a (the most polarisable axis in PBEsol)": {"static_permittivity's_numerical_range": {"r²SCAN+rVV10": [231, 384], "PBEsol": [392, 1790], "LDA": [226, 338]}, "permittivity_between_fields_of_±1_MV_per_cm": {"r²SCAN+rVV10": 154, "PBEsol": 179, "LDA": 158}, "polarisation_gained_in_each_field_uC_per_cm2": {"r²SCAN+rVV10": [13.59, 13.59], "PBEsol": [16.93, 14.64], "LDA": [13.87, 13.87]}, "energy_stored_in_each_field_J_per_cm3": {"r²SCAN+rVV10": [5.38, 5.38], "PBEsol": [5.66, 5.27], "LDA": [5.62, 5.62]}}, "soft_mode_along_a_b_c_per_cm": {"r²SCAN+rVV10": [56, 56, 142], "PBEsol": [41, 41, 144], "LDA": [61, 61, 161]}, "its_share_of_the_ions'_permittivity": {"r²SCAN+rVV10": [0.51, 0.51, 0.27], "PBEsol": [0.4, 0.42, 0.28], "LDA": [0.51, 0.51, 0.31]}, "the_cell's_lowest_and_highest_optical_vibration_per_cm": {"PBEsol": [41, 900]}, "gap_eV": {"r²SCAN+rVV10": 2.12, "PBEsol": 1.75, "LDA": 1.71, "HSE06": 3.11, "dielectric-dependent hybrid": 3.1}, "dielectric-dependent_hybrid's_share_of_exact_exchange": 0.16, "space_group": {"r²SCAN+rVV10": "P4, whose arrangement is itself polar", "PBEsol": "P1, with a polar distortion", "LDA": "P4, whose arrangement is itself polar"}, "a_b_c_A": {"r²SCAN+rVV10": [3.898, 3.898, 4.015], "PBEsol": [3.887, 3.887, 4.01], "LDA": [3.853, 3.853, 3.964]}, "angles_deg": {"r²SCAN+rVV10": [90.0, 90.0, 90.0], "PBEsol": [90.0, 90.0, 90.0], "LDA": [90.0, 90.0, 90.0]}, "volume_per_formula_unit_A3": {"r²SCAN+rVV10": 61.0, "PBEsol": 60.6, "LDA": 58.85}, "mean_polar_shift_of_Ti_along_a_b_c_A": {"r²SCAN+rVV10": [0.0, 0.0, 0.124], "PBEsol": [-0.005, -0.006, 0.12], "LDA": [0.0, 0.0, 0.089]}, "polarisation_of_the_ions'_shifts_by_formal_charges_uC_per_cm2": {"r²SCAN+rVV10": 20.6, "PBEsol": 19.7, "LDA": 15.4}, "mean_angle_at_the_anions_that_join_octahedra_deg": {"r²SCAN+rVV10": 169.9, "PBEsol": 168.8, "LDA": 168.6}, "what_explains_them_in_r²SCAN+rVV10": {"by_element": {"Sr": {"mean_bond_A": 2.739, "shortest_bond_A": 2.557, "coordination": 10.9, "largest_shift_A": 0.17, "mean_PBEsol_born_charge_along_a_b_c_e": [2.52, 2.52, 2.59]}, "Ti": {"mean_bond_A": 1.949, "shortest_bond_A": 1.85, "coordination": 5.7, "largest_shift_A": 0.15, "mean_PBEsol_born_charge_along_a_b_c_e": [7.08, 7.08, 6.42]}, "Nb": {"mean_bond_A": 1.985, "shortest_bond_A": 1.845, "coordination": 5.5, "largest_shift_A": 0.19, "mean_PBEsol_born_charge_along_a_b_c_e": [7.24, 7.24, 7.2]}, "O": {"largest_shift_A": 0.32, "mean_PBEsol_born_charge_along_a_b_c_e": [-3.31, -3.31, -2.8]}, "N": {"largest_shift_A": 0.03, "mean_PBEsol_born_charge_along_a_b_c_e": [-2.15, -2.15, -5.99]}}, "framework's_bonds": {"ideal": 24, "lost": 0, "new": 0}, "valence_edge": {"over_the_mean_potential_at_the_oxygen_cores_eV": 122.52, "elements'_shares": {"O": 0.6, "N": 0.31, "Nb": 0.05}}, "conduction_edge": {"over_the_mean_potential_at_the_oxygen_cores_eV": 124.64, "elements'_shares": {"Ti": 0.76, "Nb": 0.19}}}, "changes": {"from": "perovskite SrTiO₃, stress-free", "1000 over the mean static permittivity": {"r²SCAN+rVV10": 3.6, "PBEsol": -0.5, "LDA": 3.6, "methods_agree_on_the_sign": "no"}, "the permittivity between fields of ±1 MV/cm along the most polarisable axis": {"r²SCAN+rVV10": -85.0, "PBEsol": -88.0, "LDA": -37.0, "methods_agree_on_the_sign": "yes"}, "the gap, in eV": {"r²SCAN+rVV10": -0.26, "PBEsol": -0.37, "LDA": -0.27, "HSE06": -0.38, "dielectric-dependent hybrid": -0.32, "methods_agree_on_the_sign": "yes"}}, "r²SCAN+rVV10_structure": {"cell_A": [[3.898, 3.898, 0.0], [3.898, -3.898, 0.0], [0.0, 0.0, -8.03]], "fractional_positions": {"Sr": "0.0000 0.0000 0.5038; 0.0000 0.0000 0.9850; 0.5000 0.5000 0.5038; 0.5000 0.5000 0.9850", "Ti": "0.0000 0.5000 0.7439; 0.5000 0.0000 0.7370; 0.5000 0.0000 0.2400", "Nb": "0.0000 0.5000 0.2324", "O": "0.0000 0.5000 0.5087; 0.2362 0.2334 0.7525; 0.5000 0.0000 0.5066; 0.2950 0.2874 0.2582; 0.5000 0.0000 0.0086; 0.2666 0.7362 0.7525; 0.2126 0.7950 0.2582; 0.7334 0.2638 0.7525; 0.7638 0.7666 0.7525; 0.7874 0.2050 0.2582; 0.7050 0.7126 0.2582", "N": "0.0000 0.5000 0.0026"}}, "notes_on_the_results": {"doubts": ["In r²SCAN+rVV10 and PBEsol a vibration that carries a dipole is so soft that the static permittivity along a (the most polarisable axis in PBEsol) is uncertain by more than 20%.", "The cell has a polar distortion in PBEsol but not in r²SCAN+rVV10 and the LDA, so their static permittivities may lie on opposite sides of a polar instability.", "In r²SCAN+rVV10, PBEsol and the LDA the cell is polar, so its permittivity may be a frozen ferroelectric's, and far from that at room temperature."]}, "run_times": ["a search with the learned potential PET-MAD (20 atoms): 110 s on 16 vCPUs (Intel Xeon).", "PBEsol relaxation in VASP, 4 runs (20 atoms): 298 to 624 s each on 16 vCPUs (AMD EPYC).", "PBEsol forces on displaced atoms in VASP, 7 runs (20 atoms): 612 to 1,015 s each on 16 vCPUs (AMD EPYC, Intel Xeon).", "r²SCAN+rVV10 relaxation in VASP (20 atoms): 1,530 s on 16 vCPUs (AMD EPYC).", "PBEsol permittivity and Born charges by perturbation theory in VASP, 2 runs (20 atoms): 706 to 768 s each on 16 vCPUs (AMD EPYC, Intel Xeon).", "r²SCAN+rVV10 forces on displaced atoms in VASP, 2 runs (20 atoms): 760 to 849 s each on 16 vCPUs (AMD EPYC, Intel Xeon).", "r²SCAN+rVV10 relaxation under constant forces in VASP, 2 runs (20 atoms): 1,224 to 1,292 s each on 16 vCPUs (AMD EPYC).", "r²SCAN+rVV10 levels on a fine mesh in VASP (20 atoms): 356 s on 16 vCPUs (Intel Xeon).", "PBEsol relaxation under constant forces in VASP, 2 runs (20 atoms): 475 s each on 16 vCPUs (AMD EPYC, Intel Xeon).", "PBEsol levels on a fine mesh in VASP, 2 runs (20 atoms): 150 to 207 s each on 16 vCPUs (AMD EPYC, Intel Xeon).", "LDA relaxation in VASP (20 atoms): 331 s on 16 vCPUs (Intel Xeon).", "LDA forces on displaced atoms in VASP, 2 runs (20 atoms): 133 to 623 s each on 16 vCPUs (AMD EPYC, Intel Xeon).", "LDA permittivity and Born charges by perturbation theory in VASP (20 atoms): 698 s on 16 vCPUs (AMD EPYC).", "LDA relaxation under constant forces in VASP (20 atoms): 283 s on 16 vCPUs (AMD EPYC).", "LDA levels on a fine mesh in VASP (20 atoms): 216 s on 16 vCPUs (AMD EPYC).", "HSE06 single point in VASP (20 atoms): 382 s on 32 vCPUs (AMD EPYC).", "dielectric-dependent hybrid single point in VASP (20 atoms): 315 s on 32 vCPUs (AMD EPYC)."]}